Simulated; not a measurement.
{"formula": "BaSrH3Br", "space_group": "P3m1", "property": "effective masses", "method": {"name": "r²SCAN without spin–orbit coupling or phonons, as the bare bands' conductivity masses, averaged over each edge's carriers at 300 K", "program": "The DFT code and BoltzTraP2 26.3.1", "known_error": "In our tests against HSE06 with spin–orbit coupling, r²SCAN's mean masses were 8% off for the electrons of 12 semiconductors and 13% off for the holes of nine, which were mostly too light."}, "notes": ["A carrier's mass is the harmonic mean over directions.", "The distance to the next band is the least at one k-point, among the states within 0.1 eV of the edge.", "The remaining notes are on the crystal's structure and ground state.", "The gap in r²SCAN is typically 20 to 30% too narrow, by our tests."], "values": {"electron_mass_mₑ": 0.58, "electron_masses_by_direction_mₑ": {"in the ab plane": 0.64, "along c": 0.48}, "electron_density_of_states_mass_mₑ": 1.3, "effective_density_of_conduction_states_at_300_K_per_cm3": 3.9e+19, "conduction_bottom_at": "L", "distance_to_the_next_conduction_band_eV": 0.75, "hole_mass_mₑ": 0.45, "hole_masses_by_direction_mₑ": {"in the ab plane": 0.31, "along c": 15}, "hole_density_of_states_mass_mₑ": 0.85, "effective_density_of_valence_states_at_300_K_per_cm3": 2e+19, "valence_top_at": "A", "distance_to_the_next_valence_band_eV": 2.45}, "structure": {"cell": {"a": 4.307, "c": 7.462}, "sites": [["Ba", "1a", 0, 0, 0], ["Sr", "1b", "1/3", "2/3", 0.3884], ["H", "1a", 0, 0, 0.3575], ["H", "1b", "1/3", "2/3", 0.061], ["H", "1c", "2/3", "1/3", 0.199], ["Br", "1c", "2/3", "1/3", 0.6834]], "relaxed_in": "r²SCAN", "starting_structure": "a calculated one from the Open Quantum Materials Database"}, "ground_state": {"method": "r²SCAN", "program": "dft", "energy_above_hull_meV_per_atom": 29, "magnetic_order": "none"}, "run_times": {"this_property": ["r²SCAN single point with band energies, 6 runs (6 atoms, 81 k-points): from 11 s (bands at 54 k-points) to 18 s (bands at 320 k-points) on 4 vCPUs (Intel Xeon), summing to 90 s.", "BoltzTraP2, band interpolation and Boltzmann transport (6 atoms, 2 bands, 756 irreducible k-points): 42 s on 4 vCPUs (AMD EPYC).", "Together these used 8.8 vCPU-minutes."]}}